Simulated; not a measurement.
{"formula": "CsAg3Ca4Br12", "space_group": "Im-3", "property": "orbital make-up of the electronic states", "method": {"name": "r²SCAN+rVV10, with Löwdin's projections of the states", "program": "our DFT code", "known_error": "In our tests on 61 crystals, our DFT code and VASP agreed within 0.05 eV on a centre and 1 point on a share nine times in ten, but another choice of orbitals often changes a share by 10 to 60% of itself, and typically moves a centre by 0.1 eV, or by 0.3 for an early metal's d and 0.7 for a metal's p."}, "notes": ["Our DFT code projects the states on free atoms' orbitals, made orthogonal by Löwdin's method, and our own script averages over energy, so counts and shares are approximate.", "A shell's centre is the mean energy of the middle 80% of its filled states, over all its element's atoms, and its marks are the means around their 10% and 90% points. Its count includes its share of the bonds, so a formally empty shell has one too.", "Energies are from the valence-band top, and states are counted down to −12 eV, or −17 for Cs 5p and Br 4p. A shell may have gaps between its marks, so its centre is a mean and needn't be a level. Weight in a distant band can pull a mark far out, and the centre too.", "The shares of the highest filled and the lowest empty state are means over any states that are degenerate with them. Those within 0.3 eV can differ, since a flatter band nearby can outweigh that state.", "The empty d shell of Ca is projected on for the shares, and not for the counts.", "The empty d shell of Cs isn't projected on, so the other atoms' shares take in part of that weight.", "The d shell of Ca is wide enough to take in part of the neighbours' states, so its weight in the filled states can be too high.", "These states are calculated without spin–orbit coupling, which would split Br 4p and Cs 5p.", "The remaining notes are on the crystal's structure and ground state.", "r²SCAN+rVV10 puts Cu's and Ag's filled d levels too high, so such a compound's gap is typically 1 to 2 eV too narrow, and can close."], "caution": "Some of these results are doubtful; see the notes after them.", "values": {"filled_shells": {"Cs 5p": {"electrons_per_atom": 6.0, "centre_eV": -7.3, "lower_mark_eV": -7.3, "upper_mark_eV": -7.3}, "Ag 4d": {"electrons_per_atom": 9.9, "centre_eV": -2.1, "lower_mark_eV": -3.3, "upper_mark_eV": -0.8}, "Br 4p": {"electrons_per_atom": 5.7, "centre_eV": -2.22, "lower_mark_eV": -3.5, "upper_mark_eV": -1.0}}, "shares_within_0.3_eV_of_the_valence_band_top_percent": {"Br 4p": 55, "Ag 4d": 40, "Ca 3d": 3, "the rest": 2}, "shares_within_0.3_eV_of_the_conduction_band_bottom_percent": {"Br 4p": 8, "Ag 4d": 1, "Ca 3d": 1, "the rest": 90}, "shares_of_the_highest_filled_state_percent": {"Br 4p": 60, "Ag 4d": 39, "the rest": 2}, "shares_of_the_lowest_empty_state_percent": {"Br 4p": 5, "Ag 4d": 1, "the rest": 93}}, "structure": {"cell": {"a": 10.704}, "sites": [["Cs", "2a", 0, 0, 0], ["Ag", "6b", 0, 0.5, 0.5], ["Ca", "8c", 0.25, 0.25, 0.25], ["Br", "24g", 0, 0.1776, 0.3119]], "relaxed_in": "r²SCAN+rVV10", "starting_structure": "a calculated one from the Alexandria database"}, "ground_state": {"method": "r²SCAN+rVV10", "program": "our DFT code", "energy_above_hull_meV_per_atom": 34, "magnetic_order": "none"}, "notes_on_the_results": {"notes": ["The highest energy at which Cs 5p holds most of the states is −7.27 eV, and the next band begins 3.45 eV above that.", "The rest of the states lies in shells that aren't named, such as most elements' outer s, or in no orbital, as between the atoms. At the conduction-band bottom it is so large that the named shells are a poor description. Most metals' empty p shells aren't projected on, so their neighbours' counts and shares take in part of that weight."]}, "run_times": {"this_property": ["Our DFT code, r²SCAN+rVV10 single point with density of states, 2 runs (20 atoms, 4×4×4 k-mesh, 8×8×8 k-mesh for the density of states): 42 to 48 s each on 16 vCPUs (Intel Xeon).", "Of these, the runs added for the analysis of the shells (methods run: r²SCAN+rVV10) used 13 vCPU-minutes.", "Of these, the runs added for the analysis of the band edges (methods run: r²SCAN+rVV10) used 11 vCPU-minutes.", "A calculation may also rest on runs that weren't added for it."]}}